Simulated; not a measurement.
{"material": "amorphous Dy₀.₈Ta₀.₂O₁.₇ on GaN", "family": "amorphous insulators on GaN and silicon carbide", "design": {"channel": "GaN", "host": "Dy", "guest": "Ta", "share": 0.2, "nitrogen": 0}, "what": "one periodic stack of amorphous Dy₀.₈Ta₀.₂O₁.₇ and GaN(0001), with two interfaces", "formula": "Dy32Ga120Ta8H18N120O77", "method": "Quenched from the melt with the learned potential PET-MAD, and partly relaxed in r²SCAN (our DFT code) with the channel's inner planes held. The barriers use this stack's line-up, HSE06 edges for the channel, and dielectric-dependent PBE0 edges for the vibrating glass. The channel is two mirrored halves, whose backs are capped with hydrogen and face each other across a gap.", "check_against_measurements": {"summary": "Barriers for holes were compared with 18 photoemission values from three groups, mostly of simple oxides on GaN. A change of insulator within one group's values was 0.63 eV off, against 1.03 eV for predicting no change, but among the metal oxides alone it was hardly better than predicting no change. Barriers for electrons failed the same check (1.6 eV off, no better than no change), and oxynitrides, the interface's own dipole and the other properties are unchecked.", "properties": {"barrier for holes": {"bar": "missed, with an error in a change of 0.63 eV, where 0.5 was allowed and predicting no change gives 1.03", "least_change_taken_as_resolved": "0.65 eV"}}, "failed": {"barrier for electrons": "an error in a change of 1.63 eV, against a bar of 0.50 and 1.60 for predicting no change"}}, "known_limit": "Against 12 measured cases on GaN and SiC, ten of this method's conduction edges were within about 0.8 eV, as often high as low. MgO's was about 3 eV too low, and that of an oxide of Al and Ti 1.5 eV too high. So a change in the barrier for electrons between insulators was no better than predicting none. Where our DFT code holds a lanthanide's 4f shell in the core, it uses pslibrary's PAW files with an added f projector. That projector was set by agreement with VASP, so a repeat in VASP isn't wholly independent.", "caveats": ["The learned potential treated Dy as Y. DFT has Dy with its 4f shell in the core, so the edges leave out any 4f levels.", "By our own rule, a cell is partly crystallised if its cations' strongest Bragg peak is over half a perfect crystal's. Glassy ones have 0.15 to 0.4 of it, and some lie between.", "The hybrid's gaps of these glasses can miss those of real films by about 2 eV either way. Silica's is 9.9 eV against a measured 8.9 (Afanas'ev and Stesmans, 2000), and MgO's barriers on GaN are 2.3 eV for holes and 0.1 for electrons, against a measured 1.2 and 2.8 (Supardan and colleagues, 2019)."], "quench_ps": 13.8, "partly_crystallised": false, "strongest_bragg_peak_of_the_cations": 0.23, "barriers_ev": {"electrons": 1.247, "holes": 1.356}, "r2scan_gap_at_one_k_point_ev": 2.15, "largest_force_left_ev_angstrom": 0.023, "structure_from_learned_potential": {"lattice_angstrom": [[9.567, 5.524, 0.0], [-9.567, 5.524, 0.0], [0.0, 0.0, 47.767]], "sites_fractional": [["Ga", 0.994, 0.4936, 0.589], ["Ga", 0.1585, 0.8243, 0.5876], ["Ga", 0.0133, 0.0037, 0.5863], ["Ga", 0.1571, 0.3285, 0.5863], ["Ga", 0.3267, 0.664, 0.5874], ["Ga", 0.3338, 0.1704, 0.5871], ["Ga", 0.5015, 0.5057, 0.5878], ["Ga", 0.6693, 0.8389, 0.5879], ["Ga", 0.4873, 0.9934, 0.589], ["Ga", 0.6654, 0.3362, 0.5876], ["Ga", 0.8342, 0.6739, 0.5881], ["Ga", 0.8263, 0.1638, 0.5883], ["N", 0.1607, 0.66, 0.5738], ["N", 0.325, 0.9974, 0.5745], ["N", 0.1709, 0.1714, 0.5724], ["N", 0.33, 0.4979, 0.5748], ["N", 0.4975, 0.8326, 0.575], ["N", 0.5006, 0.3386, 0.5742], ["N", 0.6652, 0.6704, 0.5741], ["N", 0.839, 0.0025, 0.575], ["N", 0.6576, 0.1631, 0.575], ["N", 0.8324, 0.5034, 0.575], ["N", 0.9993, 0.8317, 0.5728], ["N", 0.9916, 0.329, 0.5735], ["Ga", 0.1656, 0.6655, 0.5332], ["Ga", 0.3321, 0.9994, 0.5335], ["Ga", 0.1674, 0.1673, 0.5324], ["Ga", 0.3331, 0.4996, 0.5334], ["Ga", 0.4998, 0.8335, 0.5336], ["Ga", 0.5002, 0.3343, 0.5333], ["Ga", 0.6668, 0.6672, 0.5333], ["Ga", 0.8344, 0.0006, 0.5336], ["Ga", 0.6653, 0.166, 0.5337], ["Ga", 0.8338, 0.5008, 0.5338], ["Ga", 1.0, 0.8328, 0.5327], ["Ga", 0.9985, 0.333, 0.5331], ["N", 0.0, 0.5, 0.5196], ["N", 0.1667, 0.8333, 0.5196], ["N", 0.0, 0.0, 0.5196], ["N", 0.1667, 0.3333, 0.5196], ["N", 0.3333, 0.6667, 0.5196], ["N", 0.3333, 0.1667, 0.5196], ["N", 0.5, 0.5, 0.5196], ["N", 0.6667, 0.8333, 0.5196], ["N", 0.5, 0.0, 0.5196], ["N", 0.6667, 0.3333, 0.5196], ["N", 0.8333, 0.6667, 0.5196], ["N", 0.8333, 0.1667, 0.5196], ["Ga", 0.0, 0.5, 0.4786], ["Ga", 0.1667, 0.8333, 0.4786], ["Ga", 0.0, 0.0, 0.4786], ["Ga", 0.1667, 0.3333, 0.4786], ["Ga", 0.3333, 0.6667, 0.4786], ["Ga", 0.3333, 0.1667, 0.4786], ["Ga", 0.5, 0.5, 0.4786], ["Ga", 0.6667, 0.8333, 0.4786], ["Ga", 0.5, 0.0, 0.4786], ["Ga", 0.6667, 0.3333, 0.4786], ["Ga", 0.8333, 0.6667, 0.4786], ["Ga", 0.8333, 0.1667, 0.4786], ["N", 0.1667, 0.6667, 0.4652], ["N", 0.3333, 1.0, 0.4652], ["N", 0.1667, 0.1667, 0.4652], ["N", 0.3333, 0.5, 0.4652], ["N", 0.5, 0.8333, 0.4652], ["N", 0.5, 0.3333, 0.4652], ["N", 0.6667, 0.6667, 0.4652], ["N", 0.8333, 1.0, 0.4652], ["N", 0.6667, 0.1667, 0.4652], ["N", 0.8333, 0.5, 0.4652], ["N", 0.0, 0.8333, 0.4652], ["N", 1.0, 0.3333, 0.4652], ["Ga", 0.1667, 0.6667, 0.4243], ["Ga", 0.3333, 1.0, 0.4243], ["Ga", 0.1667, 0.1667, 0.4243], ["Ga", 0.3333, 0.5, 0.4243], ["Ga", 0.5, 0.8333, 0.4243], ["Ga", 0.5, 0.3333, 0.4243], ["Ga", 0.6667, 0.6667, 0.4243], ["Ga", 0.8333, 1.0, 0.4243], ["Ga", 0.6667, 0.1667, 0.4243], ["Ga", 0.8333, 0.5, 0.4243], ["Ga", 0.0, 0.8333, 0.4243], ["Ga", 1.0, 0.3333, 0.4243], ["N", 0.0, 0.5, 0.4109], ["N", 0.1667, 0.8333, 0.4109], ["N", 0.0, 0.0, 0.4109], ["N", 0.1667, 0.3333, 0.4109], ["N", 0.3333, 0.6667, 0.4109], ["N", 0.3333, 0.1667, 0.4109], ["N", 0.5, 0.5, 0.4109], ["N", 0.6667, 0.8333, 0.4109], ["N", 0.5, 0.0, 0.4109], ["N", 0.6667, 0.3333, 0.4109], ["N", 0.8333, 0.6667, 0.4109], ["N", 0.8333, 0.1667, 0.4109], ["Ga", 0.0, 0.5, 0.3699], ["Ga", 0.1667, 0.8333, 0.3699], ["Ga", 0.0, 0.0, 0.3699], ["Ga", 0.1667, 0.3333, 0.3699], ["Ga", 0.3333, 0.6667, 0.3699], ["Ga", 0.3333, 0.1667, 0.3699], ["Ga", 0.5, 0.5, 0.3699], ["Ga", 0.6667, 0.8333, 0.3699], ["Ga", 0.5, 0.0, 0.3699], ["Ga", 0.6667, 0.3333, 0.3699], ["Ga", 0.8333, 0.6667, 0.3699], ["Ga", 0.8333, 0.1667, 0.3699], ["N", 0.1667, 0.6667, 0.3565], ["N", 0.3333, 1.0, 0.3565], ["N", 0.1667, 0.1667, 0.3565], ["N", 0.3333, 0.5, 0.3565], ["N", 0.5, 0.8333, 0.3565], ["N", 0.5, 0.3333, 0.3565], ["N", 0.6667, 0.6667, 0.3565], ["N", 0.8333, 1.0, 0.3565], ["N", 0.6667, 0.1667, 0.3565], ["N", 0.8333, 0.5, 0.3565], ["N", 0.0, 0.8333, 0.3565], ["N", 1.0, 0.3333, 0.3565], ["H", 0.3333, 1.0, 0.3351], ["H", 0.1667, 0.1667, 0.3351], ["H", 0.3333, 0.5, 0.3351], ["H", 0.5, 0.8333, 0.3351], ["H", 0.6667, 0.6667, 0.3351], ["H", 0.6667, 0.1667, 0.3351], ["H", 0.8333, 0.5, 0.3351], ["H", 0.0, 0.8333, 0.3351], ["H", 1.0, 0.3333, 0.3351], ["Ga", 0.0051, 0.5051, 0.9986], ["Ga", 0.1694, 0.839, 0.9968], ["Ga", 0.0022, 0.0028, 0.008], ["Ga", 0.1605, 0.3359, 0.9999], ["Ga", 0.3448, 0.6759, 0.9989], ["Ga", 0.3382, 0.1682, 0.0004], ["Ga", 0.4997, 0.4992, 0.002], ["Ga", 0.6723, 0.8344, 0.0029], ["Ga", 0.5011, 0.0057, 0.9998], ["Ga", 0.6716, 0.3371, 0.9982], ["Ga", 0.8356, 0.6676, 0.0001], ["Ga", 0.8287, 0.1654, 0.9992], ["N", 0.1733, 0.6738, 0.0121], ["N", 0.3315, 1.0, 0.0134], ["N", 0.17, 0.1713, 0.0135], ["N", 0.3322, 0.5011, 0.0128], ["N", 0.5082, 0.8414, 0.014], ["N", 0.5041, 0.3354, 0.0136], ["N", 0.6676, 0.6645, 0.0145], ["N", 0.8364, 0.0032, 0.0152], ["N", 0.6676, 0.171, 0.0136], ["N", 0.8375, 0.5034, 0.0129], ["N", 0.0025, 0.8348, 0.0131], ["N", 0.9951, 0.3338, 0.0132], ["Ga", 0.1677, 0.6677, 0.0532], ["Ga", 0.3328, 0.9991, 0.054], ["Ga", 0.1694, 0.1695, 0.0551], ["Ga", 0.3331, 0.5008, 0.0541], ["Ga", 0.5003, 0.8346, 0.0545], ["Ga", 0.5018, 0.3337, 0.0543], ["Ga", 0.6669, 0.6659, 0.055], ["Ga", 0.8322, 0.0009, 0.0558], ["Ga", 0.6666, 0.1674, 0.054], ["Ga", 0.8338, 0.4994, 0.0537], ["Ga", 0.0008, 0.8313, 0.0549], ["Ga", 0.9987, 0.3336, 0.0539], ["N", 0.0, 0.5, 0.0678], ["N", 0.1667, 0.8333, 0.0678], ["N", 0.0, 0.0, 0.0678], ["N", 0.1667, 0.3333, 0.0678], ["N", 0.3333, 0.6667, 0.0678], ["N", 0.3333, 0.1667, 0.0678], ["N", 0.5, 0.5, 0.0678], ["N", 0.6667, 0.8333, 0.0678], ["N", 0.5, 0.0, 0.0678], ["N", 0.6667, 0.3333, 0.0678], ["N", 0.8333, 0.6667, 0.0678], ["N", 0.8333, 0.1667, 0.0678], ["Ga", 0.0, 0.5, 0.1087], ["Ga", 0.1667, 0.8333, 0.1087], ["Ga", 0.0, 0.0, 0.1087], ["Ga", 0.1667, 0.3333, 0.1087], ["Ga", 0.3333, 0.6667, 0.1087], ["Ga", 0.3333, 0.1667, 0.1087], ["Ga", 0.5, 0.5, 0.1087], ["Ga", 0.6667, 0.8333, 0.1087], ["Ga", 0.5, 0.0, 0.1087], ["Ga", 0.6667, 0.3333, 0.1087], ["Ga", 0.8333, 0.6667, 0.1087], ["Ga", 0.8333, 0.1667, 0.1087], ["N", 0.1667, 0.6667, 0.1221], ["N", 0.3333, 1.0, 0.1221], ["N", 0.1667, 0.1667, 0.1221], ["N", 0.3333, 0.5, 0.1221], ["N", 0.5, 0.8333, 0.1221], ["N", 0.5, 0.3333, 0.1221], ["N", 0.6667, 0.6667, 0.1221], ["N", 0.8333, 1.0, 0.1221], ["N", 0.6667, 0.1667, 0.1221], ["N", 0.8333, 0.5, 0.1221], ["N", 0.0, 0.8333, 0.1221], ["N", 1.0, 0.3333, 0.1221], ["Ga", 0.1667, 0.6667, 0.1631], ["Ga", 0.3333, 1.0, 0.1631], ["Ga", 0.1667, 0.1667, 0.1631], ["Ga", 0.3333, 0.5, 0.1631], ["Ga", 0.5, 0.8333, 0.1631], ["Ga", 0.5, 0.3333, 0.1631], ["Ga", 0.6667, 0.6667, 0.1631], ["Ga", 0.8333, 1.0, 0.1631], ["Ga", 0.6667, 0.1667, 0.1631], ["Ga", 0.8333, 0.5, 0.1631], ["Ga", 0.0, 0.8333, 0.1631], ["Ga", 1.0, 0.3333, 0.1631], ["N", 0.0, 0.5, 0.1765], ["N", 0.1667, 0.8333, 0.1765], ["N", 0.0, 0.0, 0.1765], ["N", 0.1667, 0.3333, 0.1765], ["N", 0.3333, 0.6667, 0.1765], ["N", 0.3333, 0.1667, 0.1765], ["N", 0.5, 0.5, 0.1765], ["N", 0.6667, 0.8333, 0.1765], ["N", 0.5, 0.0, 0.1765], ["N", 0.6667, 0.3333, 0.1765], ["N", 0.8333, 0.6667, 0.1765], ["N", 0.8333, 0.1667, 0.1765], ["Ga", 0.0, 0.5, 0.2175], ["Ga", 0.1667, 0.8333, 0.2175], ["Ga", 0.0, 0.0, 0.2175], ["Ga", 0.1667, 0.3333, 0.2175], ["Ga", 0.3333, 0.6667, 0.2175], ["Ga", 0.3333, 0.1667, 0.2175], ["Ga", 0.5, 0.5, 0.2175], ["Ga", 0.6667, 0.8333, 0.2175], ["Ga", 0.5, 0.0, 0.2175], ["Ga", 0.6667, 0.3333, 0.2175], ["Ga", 0.8333, 0.6667, 0.2175], ["Ga", 0.8333, 0.1667, 0.2175], ["N", 0.1667, 0.6667, 0.2309], ["N", 0.3333, 1.0, 0.2309], ["N", 0.1667, 0.1667, 0.2309], ["N", 0.3333, 0.5, 0.2309], ["N", 0.5, 0.8333, 0.2309], ["N", 0.5, 0.3333, 0.2309], ["N", 0.6667, 0.6667, 0.2309], ["N", 0.8333, 1.0, 0.2309], ["N", 0.6667, 0.1667, 0.2309], ["N", 0.8333, 0.5, 0.2309], ["N", 0.0, 0.8333, 0.2309], ["N", 1.0, 0.3333, 0.2309], ["H", 0.3333, 1.0, 0.2522], ["H", 0.1667, 0.1667, 0.2522], ["H", 0.3333, 0.5, 0.2522], ["H", 0.5, 0.8333, 0.2522], ["H", 0.6667, 0.6667, 0.2522], ["H", 0.6667, 0.1667, 0.2522], ["H", 0.8333, 0.5, 0.2522], ["H", 0.0, 0.8333, 0.2522], ["H", 1.0, 0.3333, 0.2522], ["Dy", 0.9733, 0.285, 0.6542], ["Ta", 0.9805, 0.7481, 0.6922], ["Ta", 0.0695, 0.3264, 0.8332], ["O", 0.9963, 0.7513, 0.7309], ["Dy", 0.8553, 0.478, 0.9293], ["O", 0.18, 0.4569, 0.6749], ["Ta", 0.7004, 0.1777, 0.7207], ["Dy", 0.9568, 0.8571, 0.8376], ["Dy", 0.1416, 0.6276, 0.653], ["O", 0.407, 0.3263, 0.8481], ["O", 0.353, 0.1871, 0.9625], ["O", 0.8166, 0.5779, 0.7827], ["O", 0.6657, 0.3464, 0.6266], ["O", 0.5343, 0.4072, 0.6814], ["O", 0.8321, 0.2238, 0.7476], ["O", 0.0097, 0.6894, 0.8342], ["Dy", 0.4996, 0.7031, 0.6481], ["O", 0.2372, 0.4984, 0.846], ["O", 0.6781, 0.6809, 0.7474], ["O", 0.5842, 0.9409, 0.8617], ["O", 0.722, 0.5879, 0.9133], ["O", 0.0643, 0.0025, 0.6231], ["O", 0.3492, 0.1892, 0.6261], ["O", 0.0519, 0.2034, 0.861], ["Ta", 0.4928, 0.2522, 0.8238], ["O", 0.9164, 0.5762, 0.6746], ["Dy", 0.8948, 0.8055, 0.7677], ["O", 0.4424, 0.1174, 0.681], ["Dy", 0.2614, 0.9252, 0.8116], ["O", 0.6092, 0.6343, 0.8543], ["O", 0.1657, 0.0166, 0.8371], ["O", 0.4854, 0.669, 0.6933], ["O", 0.1263, 0.126, 0.9176], ["Dy", 0.6203, 0.1575, 0.6476], ["Dy", 0.2273, 0.8837, 0.7379], ["O", 0.0993, 0.5199, 0.7972], ["Dy", 0.9622, 0.1856, 0.9307], ["O", 0.5955, 0.7393, 0.9166], ["Dy", 0.2763, 0.2144, 0.77], ["O", 0.6778, 0.3674, 0.8348], ["O", 0.3826, 0.7094, 0.9616], ["Dy", 0.8926, 0.4827, 0.8128], ["O", 0.2262, 0.5783, 0.7385], ["Dy", 0.8834, 0.9159, 0.6475], ["O", 0.3178, 0.6547, 0.6264], ["O", 0.8841, 0.9635, 0.7393], ["O", 0.8992, 0.2476, 0.8108], ["Dy", 0.1297, 0.6278, 0.8656], ["O", 0.8283, 0.672, 0.9612], ["O", 0.0414, 0.6672, 0.9064], ["Dy", 0.0692, 0.8837, 0.9161], ["Dy", 0.2478, 0.9866, 0.6478], ["Dy", 0.0592, 0.0939, 0.71], ["O", 0.7825, 0.035, 0.9054], ["Dy", 0.2287, 0.1523, 0.8744], ["O", 0.1368, 0.9365, 0.7742], ["Dy", 0.305, 0.3171, 0.9397], ["O", 0.1575, 0.2746, 0.8036], ["O", 0.4828, 0.3904, 0.7959], ["O", 0.7002, 0.8232, 0.965], ["O", 0.0653, 0.9388, 0.6784], ["O", 0.4213, 0.3102, 0.9041], ["Dy", 0.9406, 0.1391, 0.7762], ["O", 0.8287, 0.7025, 0.626], ["Dy", 0.5133, 0.1888, 0.9328], ["Dy", 0.604, 0.4513, 0.8786], ["O", 0.9254, 0.3345, 0.9108], ["O", 0.6082, 0.9849, 0.7202], ["Dy", 0.2083, 0.6962, 0.9394], ["O", 0.8881, 0.9343, 0.8015], ["Ta", 0.6613, 0.6563, 0.9434], ["O", 0.8001, 0.7479, 0.6848], ["O", 0.4145, 0.1306, 0.7924], ["O", 0.5461, 0.0499, 0.9056], ["Dy", 0.6242, 0.4758, 0.7588], ["O", 0.134, 0.2994, 0.6244], ["O", 0.1206, 0.2362, 0.7458], ["O", 0.4179, 0.3733, 0.7364], ["O", 0.9903, 0.4665, 0.6272], ["O", 0.5, 0.0217, 0.9619], ["O", 0.9196, 0.873, 0.8813], ["O", 0.7729, 0.2417, 0.6849], ["O", 0.7985, 0.1556, 0.6266], ["Ta", 0.257, 0.6247, 0.7756], ["O", 0.6872, 0.331, 0.8985], ["Dy", 0.6109, 0.936, 0.9394], ["O", 0.5959, 0.2731, 0.7301], ["Dy", 0.7697, 0.2074, 0.8803], ["O", 0.266, 0.2571, 0.6891], ["O", 0.1365, 0.3169, 0.962], ["Dy", 0.429, 0.5236, 0.8267], ["O", 0.9253, 0.0905, 0.6772], ["O", 0.1505, 0.7936, 0.626], ["O", 0.2792, 0.0948, 0.7286], ["O", 0.1568, 0.846, 0.958], ["O", 0.3014, 0.8124, 0.7748], ["Dy", 0.7006, 0.8396, 0.8783], ["Dy", 0.306, 0.4768, 0.7113], ["O", 0.2671, 0.9819, 0.8935], ["Ta", 0.4311, 0.2503, 0.7047], ["O", 0.3281, 0.7631, 0.8975], ["Dy", 0.3176, 0.3431, 0.6461], ["O", 0.508, 0.5249, 0.6285], ["O", 0.1761, 0.7898, 0.6889], ["O", 0.2999, 0.8127, 0.8447], ["O", 0.453, 0.984, 0.6276], ["O", 0.802, 0.1122, 0.9627], ["O", 0.5057, 0.5069, 0.9614], ["O", 0.0235, 0.5257, 0.9607], ["O", 0.9633, 0.4136, 0.8528], ["Dy", 0.6818, 0.8183, 0.7165], ["O", 0.4483, 0.0976, 0.8479], ["Dy", 0.7138, 0.5261, 0.6519], ["Ta", 0.4164, 0.93, 0.8757], ["O", 0.6823, 0.3442, 0.9598], ["O", 0.4087, 0.6157, 0.7881], ["O", 0.678, 0.8545, 0.6271]]}, "structure_after_r2scan": {"lattice_angstrom": [[9.567, 5.524, 0.0], [-9.567, 5.524, 0.0], [0.0, 0.0, 47.767]], "sites_fractional": [["Ga", 0.9956, 0.4927, 0.5888], ["Ga", 0.1593, 0.8231, 0.5875], ["Ga", 0.0138, 0.0023, 0.5863], ["Ga", 0.1576, 0.327, 0.5862], ["Ga", 0.3287, 0.6636, 0.5872], ["Ga", 0.3343, 0.1694, 0.5869], ["Ga", 0.5018, 0.504, 0.5876], ["Ga", 0.6694, 0.8374, 0.5879], ["Ga", 0.4886, 0.9933, 0.5887], ["Ga", 0.6666, 0.3355, 0.5873], ["Ga", 0.8344, 0.6722, 0.5877], ["Ga", 0.8273, 0.163, 0.5882], ["N", 0.1622, 0.6592, 0.5738], ["N", 0.3256, 0.9965, 0.5744], ["N", 0.1713, 0.17, 0.5723], ["N", 0.3307, 0.4967, 0.5748], ["N", 0.4986, 0.8322, 0.5748], ["N", 0.5014, 0.3375, 0.5741], ["N", 0.6653, 0.6691, 0.574], ["N", 0.8392, 0.001, 0.5751], ["N", 0.6589, 0.1628, 0.5748], ["N", 0.8338, 0.5025, 0.5749], ["N", 1.0, 0.8303, 0.5727], ["N", 0.9925, 0.3279, 0.5734], ["Ga", 0.1657, 0.6654, 0.5332], ["Ga", 0.3321, 0.9994, 0.5335], ["Ga", 0.1674, 0.1671, 0.5323], ["Ga", 0.3331, 0.4995, 0.5334], ["Ga", 0.5, 0.8335, 0.5336], ["Ga", 0.5003, 0.3341, 0.5332], ["Ga", 0.6667, 0.6671, 0.5332], ["Ga", 0.8345, 0.0005, 0.5337], ["Ga", 0.6654, 0.1659, 0.5337], ["Ga", 0.8341, 0.5008, 0.5337], ["Ga", 0.0001, 0.8326, 0.5327], ["Ga", 0.9987, 0.3328, 0.533], ["N", 0.0, 0.5, 0.5196], ["N", 0.1667, 0.8333, 0.5196], ["N", 0.0, 0.0, 0.5196], ["N", 0.1667, 0.3333, 0.5196], ["N", 0.3333, 0.6667, 0.5196], ["N", 0.3333, 0.1667, 0.5196], ["N", 0.5, 0.5, 0.5196], ["N", 0.6667, 0.8333, 0.5196], ["N", 0.5, 0.0, 0.5196], ["N", 0.6667, 0.3333, 0.5196], ["N", 0.8333, 0.6667, 0.5196], ["N", 0.8333, 0.1667, 0.5196], ["Ga", 0.0, 0.5, 0.4786], ["Ga", 0.1667, 0.8333, 0.4786], ["Ga", 0.0, 0.0, 0.4786], ["Ga", 0.1667, 0.3333, 0.4786], ["Ga", 0.3333, 0.6667, 0.4786], ["Ga", 0.3333, 0.1667, 0.4786], ["Ga", 0.5, 0.5, 0.4786], ["Ga", 0.6667, 0.8333, 0.4786], ["Ga", 0.5, 0.0, 0.4786], ["Ga", 0.6667, 0.3333, 0.4786], ["Ga", 0.8333, 0.6667, 0.4786], ["Ga", 0.8333, 0.1667, 0.4786], ["N", 0.1667, 0.6667, 0.4652], ["N", 0.3333, 1.0, 0.4652], ["N", 0.1667, 0.1667, 0.4652], ["N", 0.3333, 0.5, 0.4652], ["N", 0.5, 0.8333, 0.4652], ["N", 0.5, 0.3333, 0.4652], ["N", 0.6667, 0.6667, 0.4652], ["N", 0.8333, 1.0, 0.4652], ["N", 0.6667, 0.1667, 0.4652], ["N", 0.8333, 0.5, 0.4652], ["N", 0.0, 0.8333, 0.4652], ["N", 1.0, 0.3333, 0.4652], ["Ga", 0.1667, 0.6667, 0.4243], ["Ga", 0.3333, 1.0, 0.4243], ["Ga", 0.1667, 0.1667, 0.4243], ["Ga", 0.3333, 0.5, 0.4243], ["Ga", 0.5, 0.8333, 0.4243], ["Ga", 0.5, 0.3333, 0.4243], ["Ga", 0.6667, 0.6667, 0.4243], ["Ga", 0.8333, 1.0, 0.4243], ["Ga", 0.6667, 0.1667, 0.4243], ["Ga", 0.8333, 0.5, 0.4243], ["Ga", 0.0, 0.8333, 0.4243], ["Ga", 1.0, 0.3333, 0.4243], ["N", 0.0, 0.5, 0.4109], ["N", 0.1667, 0.8333, 0.4109], ["N", 0.0, 0.0, 0.4109], ["N", 0.1667, 0.3333, 0.4109], ["N", 0.3333, 0.6667, 0.4109], ["N", 0.3333, 0.1667, 0.4109], ["N", 0.5, 0.5, 0.4109], ["N", 0.6667, 0.8333, 0.4109], ["N", 0.5, 0.0, 0.4109], ["N", 0.6667, 0.3333, 0.4109], ["N", 0.8333, 0.6667, 0.4109], ["N", 0.8333, 0.1667, 0.4109], ["Ga", 0.0, 0.5, 0.3699], ["Ga", 0.1667, 0.8333, 0.3699], ["Ga", 0.0, 0.0, 0.3699], ["Ga", 0.1667, 0.3333, 0.3699], ["Ga", 0.3333, 0.6667, 0.3699], ["Ga", 0.3333, 0.1667, 0.3699], ["Ga", 0.5, 0.5, 0.3699], ["Ga", 0.6667, 0.8333, 0.3699], ["Ga", 0.5, 0.0, 0.3699], ["Ga", 0.6667, 0.3333, 0.3699], ["Ga", 0.8333, 0.6667, 0.3699], ["Ga", 0.8333, 0.1667, 0.3699], ["N", 0.1667, 0.6667, 0.3565], ["N", 0.3333, 1.0, 0.3565], ["N", 0.1667, 0.1667, 0.3565], ["N", 0.3333, 0.5, 0.3565], ["N", 0.5, 0.8333, 0.3565], ["N", 0.5, 0.3333, 0.3565], ["N", 0.6667, 0.6667, 0.3565], ["N", 0.8333, 1.0, 0.3565], ["N", 0.6667, 0.1667, 0.3565], ["N", 0.8333, 0.5, 0.3565], ["N", 0.0, 0.8333, 0.3565], ["N", 1.0, 0.3333, 0.3565], ["H", 0.3333, 1.0, 0.3351], ["H", 0.1667, 0.1667, 0.3351], ["H", 0.3333, 0.5, 0.3351], ["H", 0.5, 0.8333, 0.3351], ["H", 0.6667, 0.6667, 0.3351], ["H", 0.6667, 0.1667, 0.3351], ["H", 0.8333, 0.5, 0.3351], ["H", 0.0, 0.8333, 0.3351], ["H", 1.0, 0.3333, 0.3351], ["Ga", 0.0049, 0.5039, 0.9984], ["Ga", 0.1686, 0.8379, 0.9967], ["Ga", 0.0024, 0.0024, 0.0076], ["Ga", 0.1598, 0.3339, 0.9993], ["Ga", 0.3443, 0.6749, 0.9985], ["Ga", 0.3381, 0.167, 0.0002], ["Ga", 0.4983, 0.4974, 0.0016], ["Ga", 0.6721, 0.8328, 0.0025], ["Ga", 0.5007, 0.0041, 0.9995], ["Ga", 0.6712, 0.3356, 0.998], ["Ga", 0.8349, 0.6665, 0.9996], ["Ga", 0.828, 0.1631, 0.9987], ["N", 0.173, 0.6728, 0.012], ["N", 0.3314, 0.999, 0.0133], ["N", 0.1706, 0.1704, 0.0134], ["N", 0.3314, 0.4999, 0.0125], ["N", 0.5082, 0.84, 0.0138], ["N", 0.5039, 0.3344, 0.0134], ["N", 0.6669, 0.6628, 0.0142], ["N", 0.836, 0.0018, 0.0149], ["N", 0.6674, 0.1695, 0.0134], ["N", 0.8374, 0.5026, 0.0127], ["N", 0.0015, 0.8336, 0.0129], ["N", 0.9946, 0.3321, 0.0128], ["Ga", 0.1677, 0.6676, 0.0531], ["Ga", 0.3329, 0.9991, 0.0539], ["Ga", 0.1695, 0.1695, 0.0549], ["Ga", 0.3328, 0.5006, 0.0539], ["Ga", 0.5002, 0.8344, 0.0542], ["Ga", 0.5016, 0.3335, 0.0542], ["Ga", 0.6668, 0.6657, 0.0548], ["Ga", 0.8321, 0.0009, 0.0556], ["Ga", 0.6666, 0.1673, 0.0538], ["Ga", 0.8337, 0.4993, 0.0536], ["Ga", 0.0006, 0.8311, 0.0547], ["Ga", 0.9985, 0.3334, 0.0537], ["N", 0.0, 0.5, 0.0678], ["N", 0.1667, 0.8333, 0.0678], ["N", 0.0, 0.0, 0.0678], ["N", 0.1667, 0.3333, 0.0678], ["N", 0.3333, 0.6667, 0.0678], ["N", 0.3333, 0.1667, 0.0678], ["N", 0.5, 0.5, 0.0678], ["N", 0.6667, 0.8333, 0.0678], ["N", 0.5, 0.0, 0.0678], ["N", 0.6667, 0.3333, 0.0678], ["N", 0.8333, 0.6667, 0.0678], ["N", 0.8333, 0.1667, 0.0678], ["Ga", 0.0, 0.5, 0.1087], ["Ga", 0.1667, 0.8333, 0.1087], ["Ga", 0.0, 0.0, 0.1087], ["Ga", 0.1667, 0.3333, 0.1087], ["Ga", 0.3333, 0.6667, 0.1087], ["Ga", 0.3333, 0.1667, 0.1087], ["Ga", 0.5, 0.5, 0.1087], ["Ga", 0.6667, 0.8333, 0.1087], ["Ga", 0.5, 0.0, 0.1087], ["Ga", 0.6667, 0.3333, 0.1087], ["Ga", 0.8333, 0.6667, 0.1087], ["Ga", 0.8333, 0.1667, 0.1087], ["N", 0.1667, 0.6667, 0.1221], ["N", 0.3333, 1.0, 0.1221], ["N", 0.1667, 0.1667, 0.1221], ["N", 0.3333, 0.5, 0.1221], ["N", 0.5, 0.8333, 0.1221], ["N", 0.5, 0.3333, 0.1221], ["N", 0.6667, 0.6667, 0.1221], ["N", 0.8333, 1.0, 0.1221], ["N", 0.6667, 0.1667, 0.1221], ["N", 0.8333, 0.5, 0.1221], ["N", 0.0, 0.8333, 0.1221], ["N", 1.0, 0.3333, 0.1221], ["Ga", 0.1667, 0.6667, 0.1631], ["Ga", 0.3333, 1.0, 0.1631], ["Ga", 0.1667, 0.1667, 0.1631], ["Ga", 0.3333, 0.5, 0.1631], ["Ga", 0.5, 0.8333, 0.1631], ["Ga", 0.5, 0.3333, 0.1631], ["Ga", 0.6667, 0.6667, 0.1631], ["Ga", 0.8333, 1.0, 0.1631], ["Ga", 0.6667, 0.1667, 0.1631], ["Ga", 0.8333, 0.5, 0.1631], ["Ga", 0.0, 0.8333, 0.1631], ["Ga", 1.0, 0.3333, 0.1631], ["N", 0.0, 0.5, 0.1765], ["N", 0.1667, 0.8333, 0.1765], ["N", 0.0, 0.0, 0.1765], ["N", 0.1667, 0.3333, 0.1765], ["N", 0.3333, 0.6667, 0.1765], ["N", 0.3333, 0.1667, 0.1765], ["N", 0.5, 0.5, 0.1765], ["N", 0.6667, 0.8333, 0.1765], ["N", 0.5, 0.0, 0.1765], ["N", 0.6667, 0.3333, 0.1765], ["N", 0.8333, 0.6667, 0.1765], ["N", 0.8333, 0.1667, 0.1765], ["Ga", 0.0, 0.5, 0.2175], ["Ga", 0.1667, 0.8333, 0.2175], ["Ga", 0.0, 0.0, 0.2175], ["Ga", 0.1667, 0.3333, 0.2175], ["Ga", 0.3333, 0.6667, 0.2175], ["Ga", 0.3333, 0.1667, 0.2175], ["Ga", 0.5, 0.5, 0.2175], ["Ga", 0.6667, 0.8333, 0.2175], ["Ga", 0.5, 0.0, 0.2175], ["Ga", 0.6667, 0.3333, 0.2175], ["Ga", 0.8333, 0.6667, 0.2175], ["Ga", 0.8333, 0.1667, 0.2175], ["N", 0.1667, 0.6667, 0.2309], ["N", 0.3333, 1.0, 0.2309], ["N", 0.1667, 0.1667, 0.2309], ["N", 0.3333, 0.5, 0.2309], ["N", 0.5, 0.8333, 0.2309], ["N", 0.5, 0.3333, 0.2309], ["N", 0.6667, 0.6667, 0.2309], ["N", 0.8333, 1.0, 0.2309], ["N", 0.6667, 0.1667, 0.2309], ["N", 0.8333, 0.5, 0.2309], ["N", 0.0, 0.8333, 0.2309], ["N", 1.0, 0.3333, 0.2309], ["H", 0.3333, 1.0, 0.2522], ["H", 0.1667, 0.1667, 0.2522], ["H", 0.3333, 0.5, 0.2522], ["H", 0.5, 0.8333, 0.2522], ["H", 0.6667, 0.6667, 0.2522], ["H", 0.6667, 0.1667, 0.2522], ["H", 0.8333, 0.5, 0.2522], ["H", 0.0, 0.8333, 0.2522], ["H", 1.0, 0.3333, 0.2522], ["Dy", 0.9754, 0.2812, 0.6544], ["Ta", 0.9827, 0.7407, 0.6919], ["Ta", 0.0685, 0.3138, 0.8329], ["O", 0.9963, 0.7431, 0.7307], ["Dy", 0.8533, 0.473, 0.9292], ["O", 0.1876, 0.4522, 0.674], ["Ta", 0.6976, 0.1628, 0.7202], ["Dy", 0.9466, 0.836, 0.8376], ["Dy", 0.1463, 0.6251, 0.6526], ["O", 0.4032, 0.315, 0.8477], ["O", 0.3517, 0.1829, 0.9622], ["O", 0.8162, 0.564, 0.7824], ["O", 0.6682, 0.3459, 0.6263], ["O", 0.5335, 0.397, 0.6812], ["O", 0.8281, 0.2051, 0.7471], ["O", 0.9978, 0.6673, 0.8353], ["Dy", 0.5009, 0.6972, 0.6486], ["O", 0.2346, 0.4855, 0.8457], ["O", 0.678, 0.6641, 0.7469], ["O", 0.575, 0.927, 0.8611], ["O", 0.7131, 0.5753, 0.9134], ["O", 0.0644, 0.9982, 0.6229], ["O", 0.3485, 0.1883, 0.6257], ["O", 0.0519, 0.1902, 0.8604], ["Ta", 0.4903, 0.2414, 0.8237], ["O", 0.9162, 0.5702, 0.6737], ["Dy", 0.8927, 0.7909, 0.7676], ["O", 0.4422, 0.1086, 0.6806], ["Dy", 0.2605, 0.9174, 0.8114], ["O", 0.6082, 0.6238, 0.8539], ["O", 0.1545, 0.9975, 0.8367], ["O", 0.4846, 0.6543, 0.6936], ["O", 0.1225, 0.1162, 0.9171], ["Dy", 0.6231, 0.1581, 0.6476], ["Dy", 0.2256, 0.8729, 0.7378], ["O", 0.0995, 0.5103, 0.7975], ["Dy", 0.9593, 0.1786, 0.9301], ["O", 0.5931, 0.7337, 0.9162], ["Dy", 0.2734, 0.2009, 0.7697], ["O", 0.6756, 0.3489, 0.8351], ["O", 0.3803, 0.7075, 0.9612], ["Dy", 0.8902, 0.4657, 0.8126], ["O", 0.2258, 0.567, 0.7387], ["Dy", 0.8838, 0.9101, 0.6476], ["O", 0.323, 0.6551, 0.6261], ["O", 0.8827, 0.9486, 0.7391], ["O", 0.8992, 0.238, 0.8099], ["Dy", 0.1222, 0.6142, 0.866], ["O", 0.8257, 0.6679, 0.9607], ["O", 0.0351, 0.6589, 0.9062], ["Dy", 0.0601, 0.8734, 0.9158], ["Dy", 0.2503, 0.9866, 0.6474], ["Dy", 0.0587, 0.0816, 0.71], ["O", 0.7783, 0.0299, 0.9046], ["Dy", 0.2239, 0.137, 0.8736], ["O", 0.1355, 0.9287, 0.7738], ["Dy", 0.3003, 0.3072, 0.9387], ["O", 0.156, 0.2612, 0.8033], ["O", 0.4817, 0.3794, 0.796], ["O", 0.6967, 0.818, 0.9645], ["O", 0.0646, 0.9294, 0.6775], ["O", 0.4173, 0.2959, 0.9034], ["Dy", 0.937, 0.123, 0.7761], ["O", 0.8287, 0.6987, 0.6256], ["Dy", 0.5126, 0.1831, 0.9327], ["Dy", 0.599, 0.439, 0.8785], ["O", 0.9254, 0.3303, 0.9105], ["O", 0.607, 0.9706, 0.7181], ["Dy", 0.2054, 0.6944, 0.9391], ["O", 0.8824, 0.9173, 0.8013], ["Ta", 0.6566, 0.6493, 0.9432], ["O", 0.8, 0.741, 0.6842], ["O", 0.4146, 0.1202, 0.7922], ["O", 0.5374, 0.039, 0.9051], ["Dy", 0.6232, 0.46, 0.7588], ["O", 0.1342, 0.2954, 0.6241], ["O", 0.1172, 0.2221, 0.7458], ["O", 0.4153, 0.3603, 0.7364], ["O", 0.9954, 0.4652, 0.6269], ["O", 0.4984, 0.0172, 0.9617], ["O", 0.9127, 0.8618, 0.881], ["O", 0.7747, 0.2335, 0.6851], ["O", 0.8009, 0.155, 0.6265], ["Ta", 0.2563, 0.6154, 0.7758], ["O", 0.6851, 0.3226, 0.8986], ["Dy", 0.6082, 0.9307, 0.9389], ["O", 0.5933, 0.2589, 0.7299], ["Dy", 0.7699, 0.2041, 0.8797], ["O", 0.2647, 0.2461, 0.6888], ["O", 0.1325, 0.307, 0.9616], ["Dy", 0.4275, 0.5128, 0.8265], ["O", 0.9318, 0.0874, 0.6768], ["O", 0.1547, 0.7922, 0.6258], ["O", 0.2759, 0.0829, 0.728], ["O", 0.1536, 0.8422, 0.9579], ["O", 0.2984, 0.8022, 0.7747], ["Dy", 0.6956, 0.8315, 0.8778], ["Dy", 0.3061, 0.4667, 0.7115], ["O", 0.2545, 0.9644, 0.8929], ["Ta", 0.4297, 0.2402, 0.7046], ["O", 0.321, 0.7491, 0.8971], ["Dy", 0.3165, 0.3407, 0.6467], ["O", 0.5081, 0.5213, 0.6284], ["O", 0.1765, 0.7819, 0.6891], ["O", 0.2905, 0.799, 0.8446], ["O", 0.456, 0.9871, 0.627], ["O", 0.7995, 0.1069, 0.9621], ["O", 0.5, 0.5003, 0.961], ["O", 0.0225, 0.5225, 0.9604], ["O", 0.9593, 0.3969, 0.8528], ["Dy", 0.6814, 0.8033, 0.7164], ["O", 0.4359, 0.0832, 0.8477], ["Dy", 0.7138, 0.5234, 0.652], ["Ta", 0.4087, 0.9169, 0.8754], ["O", 0.6806, 0.3398, 0.9597], ["O", 0.4084, 0.6068, 0.7882], ["O", 0.6776, 0.8496, 0.6272]]}, "definitions": "The barrier for holes is the channel's valence edge less the insulator's, and that for electrons is the insulator's conduction edge less the channel's. By our own rule, the glass's valence edge passes over one filled level for every 20 anions, which in oxides usually puts it 0.2 to 0.7 eV under the highest, and with nitrogen can put it further. Its conduction edge passes over up to as many empty levels that are spread over fewer than ten atoms.", "run_times": ["r²SCAN and HSE06 on the channel's crystal in our DFT code (4 atoms): 11 s on 16 vCPUs (Intel Xeon).", "melt, quench and vibrations of the glass with PET-MAD, 6 runs (97 atoms): 867 to 1,412 s each on 4 vCPUs (Intel Xeon).", "r²SCAN relaxation of the glass in our DFT code, 6 runs (97 atoms): 192 to 1,013 s each on 16 vCPUs (Intel Xeon).", "levels of the glass in our DFT code, once with HSE06 and twice with dielectric-dependent PBE0, 6 runs (97 atoms): 287 to 488 s each on 16 vCPUs (Intel Xeon).", "melt and quench of the insulator on the channel with PET-MAD, 10 runs (285 atoms): 912 to 1,509 s each on 16 vCPUs (AMD EPYC, Intel Xeon).", "r²SCAN relaxation of the stack in our DFT code, 10 runs (375 atoms): 426 to 1,205 s each on 16 vCPUs (Intel Xeon)."]}